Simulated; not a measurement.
{"formula": "GaZrF5", "space_group": "C2/c", "property": "electric field gradients and quadrupole couplings", "method": {"name": "r²SCAN", "program": "dft", "known_error": "In our tests on 74 crystals, 83 quadrupole couplings of various elements lay typically 10% from the measured ones, and within 25% four times in five, though small ones can be far off."}, "notes": ["The gradients are for atoms at rest. Vzz is the tensor's principal value of largest size. A coupling is the size of eQVzz/h, for the isotope's tabulated quadrupole moment Q (Stone, IAEA, INDC(NDS)-0833, 2021). A site's number counts its element's sites in the structure's order.", "The remaining notes are on the crystal's structure and ground state.", "The gap of a halide in r²SCAN is typically 25 to 35% too narrow, by our tests."], "caution": "Some of these results are doubtful; see the notes after them.", "structure": {"cell": {"a": 8.277, "b": 7.658, "c": 7.95, "beta": 101.95}, "sites": [["Ga", "4e", 0, 0.4655, 0.25], ["Zr", "4a", 0, 0, 0], ["F", "4e", 0, 0.9156, 0.25], ["F", "8f", 0.0653, 0.2366, 0.1003], ["F", "8f", 0.2352, 0.0639, 0.5316]], "relaxed_in": "r²SCAN", "starting_structure": "a calculated one from the Alexandria database"}, "values": {"sites": {"Ga": {"Vzz_1e21_V_per_m2": -3.95, "asymmetry": 0.35, "Vzz_axis": "along b", "isotope": "69Ga", "quadrupole_coupling_size_MHz": 16.3, "highest_NQR_line_MHz": 8.33}, "Zr": {"Vzz_1e21_V_per_m2": 13.9, "asymmetry": 0.58, "isotope": "91Zr", "quadrupole_coupling_size_MHz": 59.2, "highest_NQR_line_MHz": 16.8}, "F1": {"Vzz_1e21_V_per_m2": 6.5, "asymmetry": 0.23}, "F2": {"Vzz_1e21_V_per_m2": 5.0, "asymmetry": 0.32}, "F3": {"Vzz_1e21_V_per_m2": -2.54, "asymmetry": 0.96}}}, "ground_state": {"method": "r²SCAN", "program": "dft", "energy_above_hull_meV_per_atom": 160, "magnetic_order": "none"}, "notes_on_the_results": {"notes": ["By Löwdin's projections, Ga's p orbital along the axis of Vzz holds 0.27 electrons, and the two across it 0.18 each on average. These counts move charge from anions to cations, so they compare only between sites with like neighbours, and to about 0.03 electron. In our tests an imbalance of under 0.2 electron followed the gradient poorly.", "Where the asymmetry is near 1, Vzz's sign and axis say little.", "The remaining notes are on the crystal's structure and ground state.", "The crystal's relaxation moved far from the starting structure.", "Another structure of this formula, one built by analogy with a form of TlZrF₅, in space group P2_1/c, lies 70 meV per atom below the crystal."]}, "run_times": {"this_property": ["r²SCAN single point with electric field gradients (14 atoms, 192 k-points): 8 s on 16 vCPUs (AMD EPYC).", "r²SCAN single point (14 atoms, 192 k-points): 9 s on 16 vCPUs (AMD EPYC).", "Together these used 4.5 vCPU-minutes."]}}